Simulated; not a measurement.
{"capacitor": "A film of polar (Pca2₁) HfO₂ (001), 8 cation planes thick, at the polar bulk's lattice, between Mo(110) electrodes, with 1/2 O added and 1/2 H added for each outermost cation at the top face", "model": "It's a periodic stack at 0 K, which starts as one domain with abrupt, coherent interfaces, though the search may move their outermost anions. One slab of the electrode joins the film's top to the next image's bottom, which shorts the capacitor. The cell's area is 78.5 Å², each plane has 6 of the film's cations, and the electrodes are strained onto it. Unless a change is named, the film starts stoichiometric, with each face ending in half of a plane of O, one for each outermost cation. Polarisation is counted from the cubic fluorite's, with every O kept between its two planes of cations.", "method": "Plane-wave PAW DFT in VASP 6.6.1 at 520 eV, with 2 irreducible k-points, Gaussian smearing of 0.15 eV and no spin. For each face the learned potential PET-MAD proposed structures, from a basin-hopping search of the registry and the outermost atoms' places, at one orientation of the electrode. Where it found several low ones, they were ranked by three DFT steps each, in a film of 6 cation planes whose middle was held as in the bulk. The whole stack's atoms and its third cell vector were then relaxed in r²SCAN+rVV10, with PET-MAD proposing the steps. Every other method is a single point on that structure. A barrier is the distance from the Fermi level to the film's band edge, extrapolated to its outermost cations along the straight line of the electrostatic potential at its middle's atoms, whose slope is the field. In a polar (001) fluorite that line is fitted with a tail from each face, which falls to 31% a plane, so its field is the one that the middle would have without the faces' distortions. r²SCAN+rVV10's edges are those of a crystal that repeats the film's middle, on a Γ-centred mesh and without spin–orbit coupling. Each other method's edges are those, moved by its difference from r²SCAN+rVV10 in the bulk. r²SCAN+rVV10, PBEsol, LDA and RPBE, whose gaps are too small, are each self-consistent in the whole stack, as is TASK, whose gap is wider. The values with HSE06's edges keep r²SCAN+rVV10's potential and Fermi level in the stack. The polarisation is the Berry phase of the crystal that repeats the middle, and the displacement field adds the electrons' response to the film's field, by PBEsol's optical permittivity. A layer's offset is null where it lacks a fifth or more of the bulk's anions. A contact is a pair within 1.2 times the sum of its covalent radii, and isn't a bond where anions lie between two metals.", "known_errors": "These ideal interfaces miss our marks against measured ones, which are rough, oxidised and full of defects. Our 52 barriers with HSE06's edges are a mean of 0.6 eV (28%) off, counting three that we couldn't calculate as wholly wrong, and their changes between electrodes 0.47 eV (94%), with 71% of signs right. In GaN the Fermi level always came out too near the valence band, by up to 1.2 eV. In our own tests, HSE06 in the whole stack differed from its edges alone by a mean of 0.15 eV, and by up to 0.7 (25%). An electrode twice as thick moved two stacks' barriers by up to 0.07 eV (3%), and Quantum ESPRESSO matched VASP's PBEsol barriers to a mean of 0.01 eV (under 1%). The barriers' changes on switching also miss our mark. Eight are a mean of 0.7 eV (130%) from measured ones, which is worse than guessing no change. SrRuO₃'s screening length on BaTiO₃ is 2.1 and 3.4 times two measured ones. An electrode twice as thick moved two stacks' changes by 0.05 eV (14 and 10%). The four built-in voltages that we checked against measurements were a mean of 1.3 V (about 190%) off, and two had the wrong sign. These energies have no measured values to be checked against. Faces of nearly the same energy can have very different barriers, and the search can miss a lower one. Between HfO₂, Hf₀.₅Zr₀.₅O₂ and ZrO₂ on one electrode, beyond the usual shift between those films, 30% of the barriers differed by over 0.25 eV (14% of their mean), and the worst by 2.5 eV, which can reverse the change on switching. So such a difference may come from the face that was found, and not from the film or electrode.", "numerical_checks": {"polarised_upwards": "The relaxation took 10 DFT points, and left a largest force of 0.013 eV/Å. With the faces' tails fitted, r²SCAN+rVV10's voltage across the film, as the top's barrier less the bottom's, is -0.14 V, where a plain line gives -0.27. A single point with spin ended with no moment over 0.05 µB. A finer k-mesh moves PBEsol's barriers by up to 0.012 eV (0.3% of its gap), and the voltage across the film from -0.088 to -0.107 V (by 21%).", "polarised_downwards": "The relaxation took 5 DFT points, and left a largest force of 0.026 eV/Å. With the faces' tails fitted, r²SCAN+rVV10's voltage across the film, as the top's barrier less the bottom's, is -0.41 V, where a plain line gives -0.19. A single point with spin ended with no moment over 0.05 µB. A finer k-mesh moves PBEsol's barriers by up to 0.029 eV (0.7% of its gap), and the voltage across the film from -0.433 to -0.459 V (by 6%)."}, "the_film's_bulk": {"lattice": "stress-free", "atoms_in_its_cell": 12, "that_cell's_r²SCAN+rVV10_edges_A": [5.221, 5.012, 5.035], "angles_deg": [90.0, 90.0, 90.0], "gaps_eV": {"r²SCAN+rVV10": 4.95, "PBEsol": 4.36, "LDA": 4.28, "RPBE": 4.54, "TASK": 5.82, "HSE06": 6.12}, "the_polar_phase's_r²SCAN+rVV10_polarisation_across_the_film_uC_per_cm2": 54.8, "its_PBEsol_optical_permittivity": 5.0}, "the_electrodes": {"crystal": "bcc Mo", "face": "Mo(110)", "r²SCAN+rVV10_bulk_a_b_c_A": [3.14, 3.14, 3.14], "principal_strains_to_fit_the_film_percent": [2.1, 0.3], "atomic_planes": 5, "atoms_in_its_first_plane": {"Mo": 11}}, "on_switching": {"about": "Each polarity has its own lowest interfaces, so these include any change in their bonding or registry, which a real electrode may not follow. The effective screening length is ε₀ times the barrier's change over the displacement field's, and is negative where that bonding outweighs the imperfect screening.", "the_bottom_electrode": {"electron_barrier_with_the_polarisation_pointing_away_less_towards_it_eV": {"r²SCAN+rVV10": -0.5, "PBEsol": -0.49, "LDA": -0.48, "RPBE": -0.49, "TASK": -0.54, "the_methods_agree_in_sign": "yes", "PBEsol_on_a_finer_k-mesh": -0.51}, "r²SCAN+rVV10_effective_screening_length_A": -0.04}, "the_top_electrode": {"electron_barrier_with_the_polarisation_pointing_away_less_towards_it_eV": {"r²SCAN+rVV10": 0.24, "PBEsol": 0.15, "LDA": 0.14, "RPBE": 0.18, "TASK": 0.31, "the_methods_agree_in_sign": "yes", "PBEsol_on_a_finer_k-mesh": 0.16}, "r²SCAN+rVV10_effective_screening_length_A": 0.019}, "built-in_voltage_as_the_top's_electron_barrier_less_the_bottom's_interpolated_to_no_displacement_field_V": {"r²SCAN+rVV10": -0.27, "PBEsol": -0.25, "LDA": -0.25, "RPBE": -0.25, "TASK": -0.26, "the_methods_agree_in_sign": "yes"}, "mean_of_the_two_electron_barriers_upwards_less_downwards_eV": {"r²SCAN+rVV10": -0.37, "PBEsol": -0.32, "LDA": -0.31, "RPBE": -0.33, "TASK": -0.42, "the_methods_agree_in_sign": "yes"}, "energy_polarised_upwards_less_downwards_J_per_m2": {"r²SCAN+rVV10": -0.01, "PBEsol": -0.04, "LDA": -0.1, "RPBE": 0.12, "the_methods_agree_in_sign": "no", "PBEsol_on_a_finer_k-mesh": -0.06}, "r²SCAN+rVV10_voltage_on_the_top_electrode_that_would_make_both_equally_stable_to_first_order_V": 0.01}, "what_the_change_does": {"about": "These are against the same capacitor with no change. The changed face was searched afresh, so they include any change in its reconstruction or registry, which can outweigh a small change's own effect. The O comes from O₂ and the H comes from H₂ at 0 K, with no zero-point energy or correction of the molecule's binding.", "without_the_change": "It stays polar, with 105% of the bulk's polarisation across its middle.", "polarised_upwards": {"outcome": "It stays polar, with 97% of the bulk's polarisation across its middle.", "shift_of_the_top's_electron_barrier_eV": {"r²SCAN+rVV10": -0.65, "PBEsol": -0.59, "LDA": -0.58, "RPBE": -0.6, "TASK": -0.7, "the_methods_agree_in_sign": "yes"}, "energy_of_the_change_eV_for_each_OH_added": {"r²SCAN+rVV10": -4.8, "PBEsol": -4.51, "LDA": -5.2, "RPBE": -3.48, "the_methods_agree_in_sign": "yes", "PBEsol_on_a_finer_k-mesh": -4.54}}, "polarised_downwards": {"outcome": "It stays polar, with 104% of the bulk's polarisation across its middle.", "shift_of_the_top's_electron_barrier_eV": {"r²SCAN+rVV10": 0.02, "PBEsol": -0.02, "LDA": -0.02, "RPBE": 0.0, "TASK": 0.07, "the_methods_agree_in_sign": "too close to tell"}, "energy_of_the_change_eV_for_each_OH_added": {"r²SCAN+rVV10": -4.78, "PBEsol": -4.44, "LDA": -5.03, "RPBE": -3.68, "the_methods_agree_in_sign": "yes", "PBEsol_on_a_finer_k-mesh": -4.44}}}, "polarised_upwards": {"outcome": "It stays polar, with 97% of the bulk's polarisation across its middle.", "between_the_outermost_cation_planes_A": 17.56, "barriers_at_the_bottom_and_top_eV": {"HSE06's edges on r²SCAN+rVV10's line-up": {"for_electrons": [2.29, 2.15], "for_holes": [3.84, 3.98]}, "r²SCAN+rVV10": {"for_electrons": [1.87, 1.73], "for_holes": [3.09, 3.23]}, "PBEsol": {"for_electrons": [1.58, 1.49], "for_holes": [2.8, 2.88]}, "LDA": {"for_electrons": [1.51, 1.42], "for_holes": [2.78, 2.87]}, "RPBE": {"for_electrons": [1.71, 1.61], "for_holes": [2.84, 2.94]}, "TASK": {"for_electrons": [2.32, 2.17], "for_holes": [3.51, 3.66]}, "PBEsol_on_a_finer_k-mesh": {"for_electrons": [1.59, 1.48], "for_holes": [2.78, 2.89]}}, "upward_field_in_the_film_MV_per_cm": {"r²SCAN+rVV10": -0.8, "PBEsol": -0.5, "LDA": -0.5, "RPBE": -0.6, "TASK": -0.9}, "r²SCAN+rVV10_in_the_middle": {"upward_polarisation_of_its_structure_at_no_field_uC_per_cm2": 53.2, "upward_displacement_field_uC_per_cm2": 52.8, "strain_across_the_film_percent": 0.0}, "r²SCAN+rVV10_cation_planes_from_the_bottom": {"height_A": [0.0, 2.49, 5.02, 7.54, 10.06, 12.57, 15.09, 17.56], "cations'_offset_above_their_layer's_anions_A": [null, 0.27, 0.28, 0.28, 0.28, 0.28, 0.29, 0.29], "that_offset_in_the_bulk_A": [0.29, 0.29, 0.29, 0.29, 0.29, 0.29, 0.29, 0.29], "states_at_the_Fermi_level_per_eV_and_cation": [0.092, 0.0054, 0.00029, 2e-05, 2.6e-05, 0.00037, 0.0048, 0.075], "cations'_mean_Bader_charge_e": [2.44, 2.66, 2.66, 2.66, 2.66, 2.66, 2.65, 2.5]}, "r²SCAN+rVV10_interfaces": {"bottom": {"outermost_cations_to_the_electrode's_first_plane_A": 2.78, "that_plane's_buckling_A": 0.27, "outermost_non-metals'_heights_beyond_those_cations_A": {"O": [1.12, 1.17, 1.2, 1.3, 1.32, 1.47]}, "contacts_from_the_film_to_the_electrode": [{"pair": "O–Mo", "per_nm2": 19.1, "shortest_and_mean_A": [2.07, 2.19]}, {"pair": "Hf–Mo", "per_nm2": 28.0, "shortest_and_mean_A": [2.93, 3.42]}], "Bader_charge_of_the_electrode's_nearer_half_e_per_nm2": 3.01, "outermost_non-metals'_mean_Bader_charges_e": {"O": -1.25}, "search": "PET-MAD relaxed 192 structures, and DFT tried 4. In J/m² over the chosen one they had 0.00, 0.05, 0.14, 0.19 in r²SCAN+rVV10, roughly, and 0.00, 0.03, 0.08, 0.10 on PET-MAD."}, "top": {"outermost_cations_to_the_electrode's_first_plane_A": 2.72, "that_plane's_buckling_A": 0.28, "outermost_non-metals'_heights_beyond_those_cations_A": {"H": [1.12, 1.39, 1.63], "O": [0.38, 0.38, 0.65, 0.85, 0.88, 1.05, 1.05, 1.26, 1.31]}, "contacts_from_the_film_to_the_electrode": [{"pair": "H–Mo", "per_nm2": 6.4, "shortest_and_mean_A": [1.78, 1.95]}, {"pair": "O–Mo", "per_nm2": 21.7, "shortest_and_mean_A": [2.09, 2.22]}, {"pair": "Hf–Mo", "per_nm2": 26.7, "shortest_and_mean_A": [2.95, 3.33]}], "Bader_charge_of_the_electrode's_nearer_half_e_per_nm2": 5.0, "outermost_non-metals'_mean_Bader_charges_e": {"H": -0.47, "O": -1.25}, "search": "PET-MAD relaxed 192 structures, and DFT tried 4. In J/m² over the chosen one they had 0.09, 0.00, 0.11, 0.06 in r²SCAN+rVV10, roughly, and -0.12, 0.00, 0.00, 0.03 on PET-MAD."}}, "r²SCAN+rVV10_structure": {"formula": "O99Hf48H3Mo55", "cell_A": [[5.221, 0.0, 0.0], [0.0, 15.035, 0.0], [2.614, -0.954, 31.76]], "only_these_atoms_are_printed": "those from 0.7 Å inside the outermost cations' planes to 3.7 Å outside", "atoms_x_y_z_A": "Mo 0.67 4.55 -2.93; Mo 3.39 3.02 -2.92; Mo 2.09 11.28 -2.87; Mo 4.87 9.96 -2.83; Mo 3.87 0.50 -2.82; Mo 2.42 8.48 -2.74; Mo 1.53 14.24 -2.73; Mo 0.97 1.75 -2.72; Mo 2.99 5.77 -2.69; Mo 5.17 7.07 -2.66; Mo 4.33 12.58 -2.66; O 1.32 9.91 -1.47; O 3.37 14.11 -1.32; O 4.08 8.67 -1.30; O 0.73 3.34 -1.20; O 3.30 4.19 -1.17; O 0.66 13.27 -1.12; Hf 5.05 4.88 -0.06; Hf 5.06 14.95 -0.02; Hf 2.43 2.61 -0.02; Hf 2.44 12.62 -0.02; Hf 2.60 7.53 0.03; Hf 5.10 9.97 0.09; O 0.82 6.58 0.61; Hf 0.02 7.35 17.32; Hf 0.19 2.57 17.58; Hf 2.73 10.03 17.58; Hf 2.82 14.98 17.61; Hf 2.82 4.92 17.62; Hf 0.12 12.60 17.64; O 4.58 10.76 17.93; O 1.92 11.78 17.94; O 3.77 1.59 18.20; O 1.20 0.98 18.41; O 1.32 6.09 18.43; O 4.43 4.15 18.61; O 3.88 6.65 18.61; H 2.29 8.47 18.68; O 4.56 14.25 18.81; O 1.70 3.51 18.87; H 0.19 8.77 18.95; H 2.27 13.54 19.19; Mo 1.15 14.62 20.13; Mo 4.56 10.43 20.15; Mo 1.75 11.74 20.19; Mo 0.40 5.00 20.20; Mo 2.58 6.42 20.27; Mo 3.77 0.82 20.29; Mo 3.35 3.49 20.31; Mo 4.95 7.70 20.34; Mo 2.20 9.09 20.34; Mo 1.05 2.15 20.36; Mo 4.01 13.02 20.41"}}, "polarised_downwards": {"outcome": "It stays polar, with 104% of the bulk's polarisation across its middle.", "between_the_outermost_cation_planes_A": 17.54, "barriers_at_the_bottom_and_top_eV": {"HSE06's edges on r²SCAN+rVV10's line-up": {"for_electrons": [2.79, 2.39], "for_holes": [3.35, 3.76]}, "r²SCAN+rVV10": {"for_electrons": [2.37, 1.96], "for_holes": [2.6, 3.01]}, "PBEsol": {"for_electrons": [2.07, 1.63], "for_holes": [2.33, 2.76]}, "LDA": {"for_electrons": [1.99, 1.56], "for_holes": [2.32, 2.75]}, "RPBE": {"for_electrons": [2.2, 1.79], "for_holes": [2.37, 2.79]}, "TASK": {"for_electrons": [2.86, 2.47], "for_holes": [2.99, 3.37]}, "PBEsol_on_a_finer_k-mesh": {"for_electrons": [2.1, 1.64], "for_holes": [2.3, 2.75]}}, "upward_field_in_the_film_MV_per_cm": {"r²SCAN+rVV10": -2.3, "PBEsol": -2.5, "LDA": -2.4, "RPBE": -2.3, "TASK": -2.2}, "r²SCAN+rVV10_in_the_middle": {"upward_polarisation_of_its_structure_at_no_field_uC_per_cm2": -57.1, "upward_displacement_field_uC_per_cm2": -58.1, "strain_across_the_film_percent": -0.2}, "r²SCAN+rVV10_cation_planes_from_the_bottom": {"height_A": [0.0, 2.47, 4.97, 7.48, 10.0, 12.52, 15.04, 17.54], "cations'_offset_above_their_layer's_anions_A": [null, -0.31, -0.31, -0.3, -0.3, -0.3, -0.29, -0.29], "that_offset_in_the_bulk_A": [-0.29, -0.29, -0.29, -0.29, -0.29, -0.29, -0.29, -0.29], "states_at_the_Fermi_level_per_eV_and_cation": [0.15, 0.006, 0.00051, 3.6e-05, 9.4e-06, 9.2e-05, 0.0015, 0.024], "cations'_mean_Bader_charge_e": [2.3, 2.65, 2.66, 2.66, 2.66, 2.65, 2.66, 2.61]}, "r²SCAN+rVV10_interfaces": {"bottom": {"outermost_cations_to_the_electrode's_first_plane_A": 2.58, "that_plane's_buckling_A": 0.38, "outermost_non-metals'_heights_beyond_those_cations_A": {"O": [0.27, 0.29, 0.45, 0.49, 0.53, 0.85]}, "contacts_from_the_film_to_the_electrode": [{"pair": "O–Mo", "per_nm2": 8.9, "shortest_and_mean_A": [2.06, 2.14]}, {"pair": "Hf–Mo", "per_nm2": 28.0, "shortest_and_mean_A": [2.82, 3.23]}], "Bader_charge_of_the_electrode's_nearer_half_e_per_nm2": -0.28, "outermost_non-metals'_mean_Bader_charges_e": {"O": -1.26}, "search": "PET-MAD relaxed 192 structures, and DFT tried 4. In J/m² over the chosen one they had 0.02, 0.00, 0.07, 0.08 in r²SCAN+rVV10, roughly, and -0.02, 0.00, 0.01, 0.01 on PET-MAD."}, "top": {"outermost_cations_to_the_electrode's_first_plane_A": 3.08, "that_plane's_buckling_A": 0.3, "outermost_non-metals'_heights_beyond_those_cations_A": {"H": [1.63, 1.68, 1.69], "O": [1.17, 1.26, 1.29, 1.32, 1.4, 1.75, 1.78, 1.78, 1.79]}, "contacts_from_the_film_to_the_electrode": [{"pair": "H–Mo", "per_nm2": 7.6, "shortest_and_mean_A": [1.81, 1.92]}, {"pair": "O–Mo", "per_nm2": 26.7, "shortest_and_mean_A": [2.03, 2.16]}, {"pair": "Hf–Mo", "per_nm2": 19.1, "shortest_and_mean_A": [3.05, 3.52]}], "Bader_charge_of_the_electrode's_nearer_half_e_per_nm2": 7.92, "outermost_non-metals'_mean_Bader_charges_e": {"H": -0.46, "O": -1.2}, "search": "PET-MAD relaxed 192 structures, and DFT tried 4. In J/m² over the chosen one they had 0.00, 0.10, 0.13, 0.18 in r²SCAN+rVV10, roughly, and 0.00, 0.10, 0.12, 0.14 on PET-MAD."}}, "r²SCAN+rVV10_structure": {"formula": "O99Hf48H3Mo55", "cell_A": [[5.221, 0.0, 0.0], [0.0, 15.035, 0.0], [-2.097, -2.586, 31.918]], "only_these_atoms_are_printed": "those from 0.7 Å inside the outermost cations' planes to 3.7 Å outside", "atoms_x_y_z_A": "Mo 4.93 11.94 -2.79; Mo 2.59 10.62 -2.74; Mo 1.13 3.74 -2.65; Mo 1.52 1.02 -2.63; Mo 0.77 6.49 -2.60; Mo 3.69 5.13 -2.57; Mo 1.98 13.29 -2.55; Mo 3.82 2.36 -2.55; Mo 4.47 14.76 -2.47; Mo 0.32 9.35 -2.43; Mo 3.06 7.80 -2.40; O 3.69 3.73 -0.85; O 1.06 3.87 -0.53; O 1.82 13.28 -0.49; O 4.38 14.33 -0.45; O 0.49 9.30 -0.29; O 3.12 8.07 -0.27; Hf 2.42 5.21 -0.05; Hf 5.09 2.40 -0.01; Hf 5.18 12.54 0.01; Hf 2.52 0.06 0.01; Hf 5.05 7.43 0.01; Hf 2.44 9.94 0.04; O 4.51 13.41 16.90; O 1.87 4.03 16.92; Hf 2.82 2.26 17.49; Hf 0.17 0.13 17.51; Hf 0.17 10.13 17.55; Hf 2.74 12.43 17.56; Hf 2.69 7.45 17.57; Hf 0.21 4.99 17.58; O 4.21 1.26 18.71; O 1.61 1.17 18.80; O 1.26 11.68 18.83; O 1.12 6.50 18.86; O 3.88 10.67 18.95; H 3.56 5.36 19.18; H 2.70 3.33 19.22; H 0.60 14.07 19.23; O 1.07 9.28 19.30; O 3.13 13.53 19.33; O 3.71 7.95 19.33; O 0.32 3.86 19.33; Mo 1.79 14.91 20.48; Mo 0.12 10.83 20.52; Mo 3.73 4.04 20.53; Mo 1.48 2.48 20.54; Mo 2.86 9.48 20.55; Mo 0.44 7.84 20.58; Mo 4.74 13.55 20.68; Mo 2.34 12.17 20.68; Mo 0.95 5.28 20.73; Mo 4.28 1.25 20.76; Mo 3.32 6.56 20.78"}}, "run_times": ["r²SCAN+rVV10 relaxation of the film's bulk crystal in VASP (12 atoms): 678 s on 32 vCPUs (AMD EPYC).", "r²SCAN+rVV10, PBEsol, LDA, RPBE, TASK band edges of the film's bulk crystal in VASP (12 atoms): 100 s on 32 vCPUs (AMD EPYC).", "HSE06 band edges of the film's bulk crystal in VASP (12 atoms): 1,671 s on 32 vCPUs (AMD EPYC).", "r²SCAN+rVV10 Berry phases and PBEsol optical permittivity of the film's bulk crystal in VASP (12 atoms): 1,045 s on 32 vCPUs (AMD EPYC).", "r²SCAN+rVV10 relaxation of an electrode's bulk crystal in VASP (2 atoms): 164 s on 16 vCPUs (AMD EPYC).", "r²SCAN+rVV10 relaxation and single points of a molecule in VASP, 2 runs (2 atoms): 117 to 313 s each on 16 vCPUs (AMD EPYC).", "search for an interface's structure with the learned potential PET-MAD, 4 runs (127 to 133 atoms): 487 to 954 s each on 32 vCPUs (AMD EPYC, Intel Xeon).", "first relaxation of a capacitor with the learned potential PET-MAD, 18 runs (163 to 205 atoms): 16 to 64 s each on 8 vCPUs (AMD EPYC, Intel Xeon).", "r²SCAN+rVV10 relaxation of a capacitor in VASP, with steps from PET-MAD, 19 runs (163 to 205 atoms): 1,225 to 6,684 s each on 32 vCPUs (AMD EPYC, Intel Xeon).", "r²SCAN+rVV10 single point of a capacitor in VASP, with Bader charges by critic2, 3 runs (199 to 205 atoms): 1,327 to 1,756 s each on 32 vCPUs (AMD EPYC, Intel Xeon).", "PBEsol, LDA, RPBE single points of a capacitor in VASP, 3 runs (199 to 205 atoms): 1,366 to 1,959 s each on 32 vCPUs (AMD EPYC, Intel Xeon).", "PBEsol single point of a capacitor in VASP, 3 runs (199 to 205 atoms): 1,303 to 1,681 s each on 32 vCPUs (AMD EPYC, Intel Xeon).", "r²SCAN+rVV10 single point of a capacitor with spin in VASP, 3 runs (199 to 205 atoms): 2,649 to 4,245 s each on 32 vCPUs (AMD EPYC, Intel Xeon).", "TASK single point of a capacitor in VASP, 3 runs (199 to 205 atoms): 1,888 to 2,544 s each on 32 vCPUs (AMD EPYC).", "r²SCAN+rVV10 band edges and Berry phase of a crystal that repeats the film's middle in VASP, 3 runs (12 atoms): 79 to 105 s each on 32 vCPUs (AMD EPYC, Intel Xeon)."]}